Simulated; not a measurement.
{"formula": "BaAl2Sb2O7", "space_group": "R32", "property": "second-order optical susceptibility", "method": {"name": "r²SCAN perturbation theory to third order, for the electrons at low frequency with the ions held", "program": "The DFT code, with our own scripts for the figures over directions", "known_error": "In our tests on 17 crystals with gaps over 1.5 eV in r²SCAN, a main entry was typically 15% from the one measured with infrared light and at worst 3 times it, in NaNO₂, and small entries were far rougher."}, "notes": ["The response has local fields but no excitons, and keeps r²SCAN's own gap, which is about 3.8 eV on its k-mesh, though a mesh can miss the band edges.", "d is half of χ⁽²⁾, in Voigt's notation with x along a and z along c. Symmetry, and Kleinman's at low frequency, gives the entries that aren't listed, and all change sign in the inverted crystal.", "A powder's d is Kurtz and Perry's root mean square over orientations, which ignores phase matching. The largest d is a size, without its sign.", "Miller's ratio is the powder's d over the cube of the mean linear susceptibility.", "The values leave out spin–orbit coupling.", "The remaining notes are on the crystal's structure and ground state.", "The gap in r²SCAN is typically 20 to 30% too narrow, by our tests."], "values": {"powder_d_pm_per_V": 1.64, "largest_d_with_pump_and_harmonic_polarised_alike_pm_per_V": 2.38, "light_polarised_for_that_d": "along a", "d_pm_per_V": {"d11": -2.38}, "refractive_indices_for_light_polarised": {"across c": 1.84, "along c": 1.73}, "miller_ratio_pm_per_V": 0.143}, "structure": {"cell": {"a": 5.461, "c": 24.014}, "sites": [["Ba", "3a", 0, 0, 0], ["Al", "6c", 0, 0, 0.4286], ["Sb", "6c", 0, 0, 0.2205], ["O", "3b", 0, 0, 0.5], ["O", "18f", -0.0001, 0.5899, 0.0691]], "relaxed_in": "r²SCAN", "starting_structure": "a calculated one from the Materials Project"}, "ground_state": {"method": "r²SCAN", "program": "dft", "energy_above_hull_meV_per_atom": 2, "magnetic_order": "none"}, "run_times": {"this_property": ["r²SCAN DFPT Raman tensors and χ⁽²⁾ with their ground state (12 atoms, 3×3×3 k-mesh, 4×4×4 k-mesh for the density and further k-points of its own for the field's response): 31 s on 16 vCPUs (AMD EPYC)."]}}